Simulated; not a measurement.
{"formula": "SrNb2O6", "space_group": "P-31m", "property": "point defect", "of": {"defect": "Sr vacancy"}, "method": {"name": "r²SCAN supercell at one k-point, searched from several starting structures in PBEsol, corrected for its size, and set against HSE06's band edges", "program": "VASP 6.6.1, with our DFT code for the band edges and the permittivity, and pydefect 0.10.1 for the correction"}, "notes": ["Charges from +4 to −2 were calculated, in a supercell of 72 atoms whose images lie 10.6 Å apart. There, at one mean-value k-point, away from Γ, VASP relaxed 35 defect structures with PBEsol, and then, with r²SCAN, the best at each charge that the defect held. A relaxation stops, often at its first step in the second functional, once it is predicted to gain under 4 meV more in the first or 8 meV in the second, and that gain is counted. One that runs out of steps may have up to 50 meV left. The size correction (after Kumagai and Oba) uses a static permittivity of 9 to 30 by axis.", "Only the nearest neighbours are listed, so longer bonds may be left out.", "The remaining notes are on the crystal's structure and ground state.", "In a wide-gap oxide of Ti, V, Nb, Ta, Mo or W, the gap in r²SCAN is typically 0 to 15% below the measured edge of absorption, by our tests."], "caution": "Some of these results are doubtful; see the notes after them.", "values": {"stable_charges": null, "transition_levels": null, "formation_energy_with_fermi_level_at_valence_band_top_eV": null, "formation_energy_with_fermi_level_in_mid_gap_eV": null}, "structure": {"cell": {"a": 5.314, "c": 5.299}, "sites": [["Sr", "1a", 0, 0, 0], ["Nb", "2d", "1/3", "2/3", 0.5], ["O", "6k", 0.3817, 0, 0.293]], "relaxed_in": "r²SCAN", "starting_structure": "a calculated one from the Alexandria database"}, "ground_state": {"method": "r²SCAN", "program": "our DFT code", "energy_above_hull_meV_per_atom": 34, "magnetic_order": "none"}, "notes_on_the_results": {"notes": ["The band edges are HSE06's, by our DFT code, 5.3 eV apart. Aligned by the mean electrostatic potential, HSE06's valence-band top lies 0.72 eV below r²SCAN's, and its conduction-band bottom 0.41 eV above r²SCAN's, whose gap is 4.17 eV with the supercell's settings. Unless it is said below, a deep level stays put while those edges move, so its depth changes by that edge's shift.", "The defect's levels aren't settled, since at a charge of +3 the whole cell rearranged. Started from the same rearrangement, the perfect supercell falls by 0.49 eV in PBEsol, so at the search's rough settings the crystal itself isn't stable.", "The study goes on without counting those runs of the defect, so none of the numbers below is settled. That leaves no calculated state at a charge of +3, though one there may be stable. It may lie far lower, so any formation energy below may be far too high, and any charge beyond those that were calculated is a guess. Started from the distortion around one of the defect's states, the perfect supercell falls by 0.59 eV in PBEsol, and each state's energy may hold a gain of that kind. As the Fermi level rises through the gap, the defect's charge goes from +4 to −2. (+4/−2) isn't settled: at a charge of +3, a state that holds its electron may be missing. Whatever that state's energy, the charges +4 and +2 cross 1.62 eV above the valence-band top and 3.67 eV below the conduction-band bottom. The charge of −2 may not be stable at all, since the state at a charge of +3 may lie lower.", "At a charge of −2, its 6 nearest O (at first 2.55 Å away) move about 0.05 Å outwards. At a charge of +4, one O atom nearby moves 2.8 Å, into the empty site, and then has 2 O at 1.32 to 1.47 Å, while one other O atom moves 1.9 Å towards the site, and 4 atoms have between them formed 3 O–O bonds of 1.32 to 1.54 Å.", "Formation energy, not settled: 1.73 eV with the Fermi level in mid-gap (−2.21 eV at the valence-band top and −3.56 eV at the conduction-band bottom), under the conditions of growth that favour the defect most, with a chemical potential, counted from the element at 0 K, of −6.23 eV for Sr, in equilibrium with O₂ gas at 1000 K and 1 bar, solid SrNb₄O₁₁ (structure by analogy) and solid Sr₂Nb₂O₇ from the Materials Project. Under the conditions that favour it least, it costs 2.60 eV more. Where the energy is below zero, the defect would form until it had moved the Fermi level. These energies put the crystal 2 meV per atom above its competing phases of other formulas, which is within the functional's error, so it is taken as level with them, which narrows the chemical potentials' range or fixes them.", "At a charge of +4 and +2 at least one starting structure didn't settle, or rearranged the whole cell, and is left out. At a charge of 0 or above, the vacancy's holes can bond the anions around it in many ways. So further starting structures brought those anions together, or moved one towards the empty site. The most promising new structures, if any, were also relaxed in r²SCAN, and count where it finds them clearly lower. A still lower one isn't ruled out.", "These further numbers aren't settled. A state at a charge of +3 isn't counted, since the whole cell rearranged. If it is counted, then by r²SCAN's own states, at +4, +3, +2, +1, 0, −1 and −2, without the trapped one, (+4/−2) lies 1.54 eV above the valence-band top, the metastable (+4/+3) lies 1.66 eV above the valence-band top and the uncounted state at a charge of +3 misses being stable by 0.12 eV. A rearranged cell's energy may include the 0.49 eV that the perfect supercell gains too. The distortion that traps the hole costs 1.40 eV, so that its light would peak at 3.06 eV.", "The remaining notes are on the crystal's structure and ground state.", "The crystal lies 34 meV per atom above another structure of this formula, a measured one (COD 1530911) in space group P2_1/c."], "on_the_method": {"known_error": "This sort of defect wasn't checked systematically, but donors' levels deeper than 0.1 eV were 0.4 eV from measured ones on average, and anion vacancies' 0.6 eV; formation energies were 0.5 eV off for Schottky and Frenkel pairs, nearly all in halides, and a like calculation of neutral oxygen vacancies was 0.8 eV off."}}, "run_times": {"this_property": ["Our DFT code, r²SCAN single point (9 atoms, 81 k-points): 5 s on 4 vCPUs (AMD EPYC).", "Our DFT code, HSE06 single point with band energies (9 atoms, 4×4×4 k-mesh, bands at 2 k-points): 21 s on 16 vCPUs (AMD EPYC).", "Our DFT code, r²SCAN single point with band energies (9 atoms, 150 k-points, bands at 4 k-points): 7 s on 4 vCPUs (AMD EPYC).", "Our DFT code, r²SCAN DFPT Γ-point phonons, permittivity and Born charges with their ground state (9 atoms, 81 k-points, further k-points of its own for the field's response): 15 s on 16 vCPUs (AMD EPYC).", "pydefect, finite-size charge corrections, 44 runs: 2 to 4 s each on 4 vCPUs, summing to 1.9 min.", "Its runs, timed or not, include those on the perfect crystal, and any on an element, but not those behind its hull of competing phases."]}}